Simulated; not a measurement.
{"material": "amorphous P₈Se₉₂", "nominal_atomic_percent": {"P": 8.0, "Se": 92.0}, "how_its_cells_were_made": "A learned potential (a NEP) cooled 6 melts of about 100 atoms (starting temperature 1200 K) at 0.7 K/ps, under 0.3 GPa, and another, PET-MAD, annealed them. VASP, in r²SCAN+rVV10 without spin, then relaxed each glass's atoms and volume at 0 K. The melts were cooled under a load, which was chosen to bring six trial glasses near their measured densities. So fast a quench leaves more disorder than a real glass has, and the composition may really crystallise or unmix.", "cell": "Number 6 of 6. One cell's values scatter about the glass's.", "atoms_in_the_cell": {"P": 8, "Se": 92}, "structure": {"method": "A learned potential's quench, last relaxed in r²SCAN+rVV10 by our DFT code.", "cubic_cell_side_angstrom": 14.582, "positions_angstrom": {"P": [[4.92, 5.31, 2.12], [2.37, 6.04, 14.48], [9.87, 7.4, 1.62], [9.2, 9.16, 4.52], [9.45, 9.15, 9.23], [0.1, 12.84, 10.86], [12.35, 10.38, 10.81], [4.71, 6.08, 11.08]], "Se": [[2.18, 9.63, 3.91], [11.86, 12.73, 13.69], [13.76, 2.07, 10.61], [7.95, 5.18, 9.59], [10.52, 5.04, 6.28], [7.95, 3.39, 8.08], [12.66, 8.81, 9.18], [4.29, 3.04, 9.14], [1.84, 3.48, 12.03], [13.46, 8.1, 1.18], [2.36, 6.32, 5.72], [3.29, 10.83, 11.4], [6.15, 10.39, 9.89], [12.7, 12.43, 9.83], [6.07, 11.14, 4.48], [6.64, 5.6, 0.64], [6.86, 12.05, 11.43], [10.11, 2.45, 8.4], [12.42, 6.12, 11.33], [3.27, 11.37, 0.85], [8.35, 2.09, 12.23], [3.43, 12.94, 12.17], [3.75, 7.1, 1.31], [8.75, 5.83, 4.99], [3.16, 11.64, 3.18], [1.57, 7.51, 13.21], [10.1, 0.24, 9.14], [13.79, 13.13, 6.32], [9.52, 0.1, 12.42], [1.88, 1.56, 4.28], [4.73, 11.27, 6.44], [7.76, 3.57, 0.98], [13.49, 9.9, 12.5], [5.46, 10.61, 0.46], [2.21, 11.02, 9.15], [4.47, 5.3, 5.56], [5.66, 6.5, 3.94], [14.47, 10.06, 4.14], [6.64, 12.59, 14.57], [9.93, 13.4, 7.26], [13.73, 5.22, 13.05], [2.98, 7.73, 9.11], [1.06, 1.16, 2.08], [5.45, 13.85, 11.14], [11.61, 2.5, 3.28], [0.02, 5.55, 8.18], [3.51, 1.86, 7.26], [8.4, 11.21, 5.0], [5.62, 14.09, 3.27], [6.84, 2.02, 14.07], [12.53, 13.94, 2.5], [10.66, 3.69, 14.48], [12.76, 3.12, 13.57], [0.64, 1.9, 8.77], [0.26, 2.93, 5.3], [7.5, 13.3, 2.04], [10.54, 11.5, 0.57], [14.05, 10.78, 6.34], [11.1, 0.31, 14.24], [11.08, 9.78, 7.74], [12.71, 4.84, 9.38], [10.22, 8.22, 14.11], [12.52, 5.54, 5.14], [11.66, 8.47, 2.65], [7.87, 10.49, 8.27], [8.3, 1.34, 4.87], [6.68, 2.9, 4.35], [5.22, 1.72, 2.75], [7.5, 8.17, 11.83], [5.36, 0.55, 6.58], [0.25, 13.6, 1.84], [6.47, 4.62, 11.36], [3.5, 4.25, 13.66], [14.46, 0.18, 11.97], [13.68, 1.7, 6.92], [1.61, 13.26, 9.16], [0.29, 6.78, 2.53], [2.78, 8.35, 6.87], [10.1, 10.48, 11.06], [11.61, 13.71, 5.62], [8.23, 8.83, 2.47], [8.98, 6.64, 12.88], [9.72, 1.14, 2.97], [0.87, 4.91, 1.26], [3.27, 1.95, 11.0], [8.06, 7.85, 6.02], [11.03, 4.46, 2.1], [5.25, 6.9, 9.04], [13.67, 7.01, 6.56], [11.89, 11.69, 2.54], [5.31, 7.77, 12.53], [5.49, 13.09, 7.72]]}}, "density": {"method": "The volume that VASP's r²SCAN+rVV10 gave after the learned potential's quench.", "known_error": "It was about 4% under the measured density in 32 chalcogenide glasses and films.", "g_per_cm3": 4.02}, "thermal_conductivity": {"method": "Calculated by the harmonic theory of Allen and Feldman, in r²SCAN+rVV10 without spin, by our plane-wave PAW DFT code. That relaxed the cell's atoms again at its volume, to 0.003 eV/Å, and found its force constants by perturbation theory, at 300 eV and Γ. They were interpolated to 4×4×4 wavevectors, with the long-ranged forces of the Born charges. A mode's diffusivity sums its couplings to the others by the heat flux, and we gave that sum's delta function a Gaussian's standard deviation of 0.37 meV, which is four spacings of the lower half of the modes. The modes have Bose–Einstein statistics, and the structure is frozen at every temperature. Anharmonicity, the long free paths of sound waves, any electrons' heat and a film's interfaces are left out.", "known_error": "It usually reads low, and it failed its check on changes. For about 35 chalcogenide glasses and films at room temperature, it gave a median of about 0.75 of the measured value, and 0.6 to 1.15 for eight in ten. Most bulk selenides read about 0.7, as did Ge₂Sb₂Te₅, the best-measured film, while one laboratory's films and two Te-rich glasses mostly read high. It followed the changes among bulk Ge–Ga–Se glasses, but among like tellurides it did worse than assuming none. Other temperatures are unchecked, and many such glasses soften or crystallise below 600 K.", "at_300_k_w_per_m_k": 0.133, "along_x_y_and_z_at_300_k_w_per_m_k": [0.139, 0.121, 0.141], "by_temperature_w_per_m_k": {"100 K": 0.123, "150 K": 0.129, "200 K": 0.131, "250 K": 0.133, "300 K": 0.133, "400 K": 0.134, "500 K": 0.135, "600 K": 0.135}}, "dielectric_response": {"method": "Perturbation theory in r²SCAN+rVV10 by our DFT code, on one shifted k-point, with the ions' part from the harmonic modes at Γ. One soft mode can dominate that part in a cell.", "known_error": "These weren't checked against measurements, and defect levels in a quenched cell's gap can inflate them. In 99 chalcogenide cells the electronic constant was a median 6% above that of a method in VASP, and the static one 9%.", "electronic_dielectric_constant": 7.11, "static_dielectric_constant": 8.9, "mean_born_charges_e": {"P": 1.45, "Se": -0.13}}, "run_times": ["r²SCAN+rVV10 relaxation, perturbation theory with a field and Allen–Feldman sums in our DFT code (100 atoms): 1,367 s on 16 vCPUs (AMD EPYC)."]}